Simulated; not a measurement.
{"film": "amorphous In–Ga–Zn oxide (In:Ga:Zn = 2:2:1)", "defect": "a proton", "series": "Protons in whole cells of amorphous In–Ga–Zn oxides, from film to film", "method": "Plane-wave PAW DFT in our DFT code, at the one k-point (¼, ¼, ¼) and at the film's own fixed lattice. r²SCAN found the structures, with the middle of a smooth cutoff at 330 eV in the searches and then at 540 eV. HSE06, DD-PBE0 and HISS are single points at those structures, at 510 eV. DD-PBE0 has 1/ε∞ = 0.278 of exact exchange, by the film's calculated ε∞, and HISS is a double range-separated hybrid. An even number of electrons was relaxed without spin, and then tested for a lower magnetic state in r²SCAN, but not in the hybrids. \"HSE06, relaxed\" has each structure converged again in HSE06. The search alone was at the k-point (½, ½, ½). A site is named by the metals about its O in the perfect film. The proton was relaxed from three starts on every O, and from more on the lower ones, with no anneal of the film. The hydride was relaxed in holes throughout the cell, and again about the lowest. A minimum or a hop wasn't kept if its atoms that move over 0.5 Å are 20 or more, and form a chain across the cell, and so join their own images. A glass can relax for good when it's disturbed. So at low or limiting minima the defect was undone and the film relaxed, and any gain of over 0.05 eV was added back there, and at each minimum that is nearer to that film than to the first. That test can miss a gain, so a low site may still owe some of its depth to one. It can also find a gain that a form hadn't taken, which puts that form too high. At −1, H was also searched throughout the cell as a hydroxyl beside two electrons that metals trap, mostly by drawing two metals together as the O between them made way. That search was at (¼, ¼, ¼), and passed over any form whose undoing left the glass itself lower. Each such form has its own correction for images. It had no hops, so how fast it arises is unknown. Hops between those minima were then tried in rounds, the likeliest to carry the flow first, by nudged elastic bands or from guessed saddles, and each saddle was converged and relaxed down both sides. It gets the lesser of their gains, and lies no lower than either. A converged elastic band also joins its own ends, at its top, and a low one that failed to was run longer, with twice the images. A band can step over a narrow saddle or a gain, or pass through a minimum or a hop that spans the cell, and so may join its ends too low. The search paired only minima whose O lie within 3.5 Å in the perfect film, and tried at most two hops between two O. But the film can shift two O together, so a last stage also allowed pairs whose O lie further apart, and any hop that was guessed to be low. It tried those that were likely to lower the way across, in up to six rounds. The long-range barrier is the top of the lowest way that was found from a site to its own periodic image, over the cell's lowest site, without the zero-point energy. The diffusivity D is that of one defect in equilibrium on the whole periodic network, as the mean of three axes. The search aims at the lowest way in any direction, so D is often that of one channel, which repeats from cell to cell. Rates are from harmonic transition-state theory with quantum modes and no thermal expansion, times Skodje and Truhlar's tunnelling factor for a parabolic barrier. A prefactor is one saddle's rate divided by exp(−barrier/kT), so it includes the zero-point energy, which the barrier leaves out. Every method's rate has r²SCAN's prefactor, in which any other mode within 15 cm⁻¹ of zero counts as 15. The modes are the whole cell's, at the search's settings. A site's share of the time includes its vibrations' free energy, and a rate from the lowest site counts only for that site's share. Only the sites and saddles that matter most were converged at 540 eV, and have their own hybrids and modes. The rest keep the search's energies, moved as those moved on average, though a hybrid can reorder them by a few tenths of an eV. A linear fit of ours, of the hybrids' energies to interatomic distances, then picked any further minima of charge +1 that a hybrid might put under the lowest, and up to three of those were converged too. One was passed over if it lay in another relaxed film, or if its own or a neighbour's undoing showed a gain in r²SCAN, or by that fit one of over half its depth in a hybrid. No value is the fit's. It also picked saddles to converge, where their assumed heights made a hybrid's way across seem too low or too high. A step's free energy is never taken as lower than that of either end. Where unconverged minima more than halved D in that way, the weightiest were converged too. A missed hop would make D too low, and a missed deeper site too high. A real film also has rarer and deeper sites than one cell, and other defects that trap, so fewer defects should move more slowly there. A formation energy has the Fermi level at the same method's conduction edge, with the atoms at rest, counts O from ½O₂ and H from ½H₂, and has Kumagai and Oba's correction for a charge's images, as the mean over the cell's converged structures at that charge. The level is the Fermi level at which the lowest forms that were found at the two charges tie, wherever they lie in the cell. It's counted from that edge, so one in the gap is negative. D at the edge is for the Fermi level at the conduction edge, if the proton freely becomes the cell's lowest hydride or, where that was searched, its lowest hydroxyl beside two trapped electrons, which are assumed not to move. It counts H's own three modes in each. A hydride can in fact hop, which may raise it by several decades where the (+1/−1) level is in the gap, while a lower form at −1 would lower it. In, Ga and Zn count as bonded to O within 2.65, 2.35 and 2.5 Å, and to H within 2.45, 2.2 and 2.25. A bond to O is broken or made if it passes that by 0.15 Å on both sides.", "film's_making": "The film is modelled by 8 cubic, periodic and stoichiometric cells of 168 atoms, with no surface and no hydrogen of their own. A learned potential cooled each from a melt, at 10 K/ps from 1,900 to 700 K, at no pressure. r²SCAN relaxed the cells to zero pressure, though a cube keeps a shear stress of about 1 GPa, and aged them: it put a vacancy (neutral, and +2) or a proton at each O, or a hydride beside each metal atom, relaxed, undid that and relaxed again, and kept any form that was over 0.04 eV lower with no O–O or metal–metal bond. A wider search can still find lower ones. A sputtered or ALD film isn't made so, and its structure may differ.", "known_errors": "In six cells of different compositions, r²SCAN's search went on with more starts at every O and about 70% more hops, but within its limits on which minima it pairs. That moved the barrier by at most 0.04 eV (3%), and D at 300 °C by at most 0.4 of a decade. An anneal by a learned potential, of 32 ps at up to 900 K, then led to a deeper site in two, by 0.12 and 0.18 eV (9 and 15% of the barrier, and about a decade in D), or in all six, by up to 0.5, if changes that span the cell count. In 14 cells the lowest site and the two weightiest saddles were converged again in a cell eight times as large, in r²SCAN at the lower cutoff and with no new search. The heights of 27 saddles moved by 0.12 eV (root mean square; 9% of the mean barrier), and by up to 0.3, while 1 didn't converge. None of those cells was of lowered density. Some of a site's depth in a hybrid may be a gain of the film's that r²SCAN lacks. The remaining tests were of single hops in such films. At the full cutoff and with opposite finite differences, 12 hops' r²SCAN prefactors moved by 0.08 of a decade (root mean square; 20%), but the harmonic approximation itself wasn't tested. At the same structures, 31 r²SCAN barriers differed in VASP by 0.05 eV (root mean square; 6%). Against the RPA at the same structures, 36 barriers of defects with H were on average 12% lower in r²SCAN, and 7 to 8% in HSE06 and DD-PBE0, while HISS's scattered by 12%. For 24 of bare vacancies, the root mean square difference was 5% in HSE06 and DD-PBE0, 10% in r²SCAN and 14% in HISS.", "lab_check": "For H⁺ in crystalline In₂O₃, HSE06's diffusivity at 450 °C was 6 times the measured one, within our bar of 30 times, but its activation energy was 44% (0.21 eV) too high, which misses our bar of 25%. In amorphous InGaZnO₄, HSE06's diffusivity (a geometric mean of eight cells) was off from four measured ones by a factor of 12 (from the logarithms' root mean square), within the bar of 30, being about 12 times too low at 100 °C and 19 times too high at 400. Its activation energy was 54% (0.44 eV) over the slope through those four, which misses the bar of 25%, and the other methods' were 46 to 68% over. The search was widened after the first comparison, in which HSE06 had a factor of 14 and 61%. The four are from one study, by way of a later paper's figure, of films rich in H whose ratio we took to be 1:1:1, and don't lie on one line: deuterium's slope up to 200 °C is 0.89 eV, and H's from 300 °C is 1.29. In crystalline ZnO, where we set no bar as measured slopes disagree, HSE06's diffusivity at 300 °C was about 85 times two measured ones, which traps may lower. Models of films' anneals and transistors' drift that were built on like calculations have missed their tests against measurements.", "cell": {"name": "cell 8", "atoms": "In28 Ga28 Zn14 O98", "side_Å": 12.98, "film's_density_g/cm³": 5.88, "defects_per_cm³": "5e+20"}, "search": "438 relaxations and 376 tried hops (16 of them in the last stage) gave 309 minima and 279 saddles that were kept. Of those, 5 sites and 19 tops were converged at 540 eV and kept, which in r²SCAN at 300 °C have 94% of the defect's time and 83% of the resistance. The main ones are given.", "lowest_sites": [{"site": "O 101 (In3)", "hydrogen": [{"nearest_O_Å": 1.013, "next_O_Å": 1.58, "between_those_O_Å": 2.59, "nearest_O's_metals": "In at 2.18 Å (6 O), In at 2.23 Å (6 O), In at 2.32 Å (6 O)", "Bader_charge_e": 0.63}], "film's_change": {"furthest_move": "O by 0.74 Å", "move_over_0.5_Å": "2 O", "bonds_broken": "1 In–O and 1 Zn–O", "bonds_made": "1 In–O and 1 Zn–O"}, "over_the_lowest_eV": {"r²SCAN": 0.0, "HSE06": 0.0, "DD-PBE0": 0.0, "HISS": 0.02, "HSE06, relaxed": 0.0}, "share_of_the_defect's_time_in_r²SCAN": {"100 °C": "63%", "400 °C": "42%"}}, {"site": "O 101 (In3)", "hydrogen": [{"nearest_O_Å": 1.013, "next_O_Å": 1.58, "between_those_O_Å": 2.59, "nearest_O's_metals": "In at 2.17 Å (6 O), In at 2.22 Å (6 O), In at 2.32 Å (6 O)", "Bader_charge_e": 0.63}], "film's_change": {"furthest_move": "O by 0.71 Å", "move_over_0.5_Å": "1 O", "bonds_broken": "1 In–O", "bonds_made": "1 In–O"}, "over_the_lowest_eV": {"r²SCAN": 0.02, "HSE06": 0.0, "DD-PBE0": 0.0, "HISS": 0.0, "HSE06, relaxed": 0.0}, "share_of_the_defect's_time_in_r²SCAN": {"100 °C": "31%", "400 °C": "28%"}}], "lowest_way_across_in_r²SCAN": {"steps": 18, "sites": "O 158 (In2Ga), O 127 (InGa2), O 89 (InZn2), O 84 (In3Zn), O 149 (InGaZn2), O 128 (In2Zn2), O 85 (In2GaZn), O 73 (Zn3), O 156 (GaZn2), O 74 (InGa2), O 158 (In2Ga)"}, "limiting_steps": [{"step": "the proton turns on its O", "top": "a saddle", "sites": ["Zn3"], "H_moves_Å": 2.63, "film's_change": {"furthest_move": "O by 0.71 Å", "move_over_0.5_Å": "1 O"}, "hydrogen": [{"nearest_O_Å": 0.961, "next_O_Å": 2.48, "between_those_O_Å": 3.18, "nearest_O's_metals": "Zn at 1.88 Å (4 O), Zn at 1.91 Å (4 O)", "Bader_charge_e": 0.55}], "atoms_within_3.5_Å_of_the_moving_H_xyz": "H 0.00 0.00 0.00; O -0.04 -0.96 -0.02; Zn -1.59 1.48 -0.82; Zn 0.72 -1.51 1.65; Zn 0.92 -1.58 -1.51; O -1.52 1.64 1.08; O 1.47 1.80 1.14; O -2.01 -0.06 -1.81; Ga -0.03 1.67 2.21; Zn 1.74 2.15 -0.77; O -0.05 2.39 -1.60; O 0.23 0.02 3.05; O 2.80 -1.70 -0.62", "imaginary_wavenumber_cm⁻¹": 226, "over_the_lowest_site_eV": {"r²SCAN": 1.03, "HSE06": 1.02, "DD-PBE0": 1.02, "HISS": 1.05, "HSE06, relaxed": 1.02}, "prefactor_from_r²SCAN's_lowest_site_THz": {"100 °C": 16.0, "200 °C": 17.0, "300 °C": 19.0, "400 °C": 20.0}, "share_of_the_network's_resistance_in_r²SCAN": {"100 °C": "56%", "400 °C": "32%"}}, {"step": "the proton moves to another O", "top": "a saddle", "sites": ["In2Zn2", "InGaZn"], "H_moves_Å": 1.56, "film's_change": {"furthest_move": "Zn by 1.09 Å", "move_over_0.5_Å": "1 Zn", "bonds_broken": "1 Zn–O", "bonds_made": "2 Zn–O"}, "hydrogen": [{"nearest_O_Å": 1.178, "next_O_Å": 1.31, "between_those_O_Å": 2.42, "nearest_O's_metals": "Ga at 1.90 Å (4 O), Zn at 2.20 Å (4 O), In at 2.30 Å (6 O)", "Bader_charge_e": 0.6}], "atoms_within_3.5_Å_of_the_moving_H_xyz": "H 0.00 0.00 0.00; O -1.15 -0.23 0.02; O 1.02 0.83 -0.02; Zn -0.53 1.67 -0.87; In -0.96 -1.19 2.10; O 0.74 -0.08 2.60; Ga -2.21 -1.68 -0.61; In 0.85 1.96 1.88; O -1.01 2.56 0.88; Zn 2.26 -0.85 1.70; O 0.40 -1.98 -2.23; O 1.74 -2.41 0.50; Ga 0.44 -2.93 -0.62; O -1.15 -2.84 0.39; In 2.90 0.89 -1.12; O 1.57 0.72 -2.85", "imaginary_wavenumber_cm⁻¹": 1018, "over_the_lowest_site_eV": {"r²SCAN": 1.21, "HSE06": 1.25, "DD-PBE0": 1.28, "HISS": 1.4, "HSE06, relaxed": 1.27}, "prefactor_from_r²SCAN's_lowest_site_THz": {"100 °C": 2000.0, "200 °C": 770.0, "300 °C": 440.0, "400 °C": 310.0}, "share_of_the_network's_resistance_in_r²SCAN": {"100 °C": "11%", "400 °C": "6%"}}, {"step": "the proton turns on its O", "top": "a saddle", "sites": ["InGaZn2"], "H_moves_Å": 1.64, "film's_change": {"furthest_move": "O by 0.77 Å", "move_over_0.5_Å": "2 O and 1 Zn", "bonds_broken": "1 In–O and 1 Ga–O", "bonds_made": "2 Zn–O"}, "hydrogen": [{"nearest_O_Å": 0.976, "next_O_Å": 1.78, "between_those_O_Å": 2.64, "nearest_O's_metals": "Ga at 1.84 Å (4 O), Zn at 2.16 Å (6 O), In at 2.60 Å (6 O)", "Bader_charge_e": 0.58}], "atoms_within_3.5_Å_of_the_moving_H_xyz": "H 0.00 0.00 0.00; O -0.80 0.56 -0.04; O 0.84 -1.40 -0.73; Ga -1.68 -0.48 -1.28; O 0.95 0.06 2.11; Zn 0.32 2.09 0.99; Zn 2.12 0.19 -1.02; In 0.51 -1.89 1.36; O 1.87 2.11 -0.17; O 1.44 1.25 -2.69; O -1.59 0.49 -2.87; O -1.70 -2.26 -1.74; O -3.29 -0.63 -0.34; In -2.75 1.37 1.47; O 3.35 -0.54 0.31; O -2.08 -0.13 2.79", "imaginary_wavenumber_cm⁻¹": 103, "over_the_lowest_site_eV": {"r²SCAN": 1.0, "HSE06": 0.98, "DD-PBE0": 0.99, "HISS": 1.01, "HSE06, relaxed": 0.99}, "prefactor_from_r²SCAN's_lowest_site_THz": {"100 °C": 28.0, "200 °C": 29.0, "300 °C": 31.0, "400 °C": 32.0}, "share_of_the_network's_resistance_in_r²SCAN": {"100 °C": "8%", "400 °C": "3%"}}, {"step": "the proton moves to another O", "top": "a saddle", "sites": ["InGa2", "In2Ga"], "H_moves_Å": 2.65, "film's_change": {"furthest_move": "O by 1.26 Å", "move_over_0.5_Å": "3 O and 1 In", "bonds_broken": "1 In–O", "bonds_made": "1 In–O"}, "hydrogen": [{"nearest_O_Å": 1.242, "next_O_Å": 1.25, "between_those_O_Å": 2.48, "nearest_O's_metals": "Ga at 1.94 Å (5 O), In at 2.23 Å (6 O), In at 2.48 Å (6 O)", "Bader_charge_e": 0.62}], "atoms_within_3.5_Å_of_the_moving_H_xyz": "H 0.00 0.00 0.00; O -1.20 0.30 -0.13; O 1.23 -0.19 0.00; Ga -1.10 0.26 -2.06; O -0.16 -1.48 -1.93; Ga 1.75 -0.91 1.62; Ga 1.91 0.16 -1.68; In -1.11 2.15 1.12; O 0.55 1.15 -2.46; O 0.92 2.27 1.41; O 0.36 -1.83 2.40; Ga -1.39 -2.68 -1.22; O -0.85 0.78 3.12", "imaginary_wavenumber_cm⁻¹": 1002, "over_the_lowest_site_eV": {"r²SCAN": 1.05, "HSE06": 1.05, "DD-PBE0": 1.07, "HISS": 1.1, "HSE06, relaxed": 1.05}, "prefactor_from_r²SCAN's_lowest_site_THz": {"100 °C": 2200.0, "200 °C": 900.0, "300 °C": 540.0, "400 °C": 390.0}, "share_of_the_network's_resistance_in_r²SCAN": {"100 °C": "1%", "400 °C": "4%"}, "sets_the_barrier_in": ["r²SCAN", "HSE06", "DD-PBE0", "HISS", "HSE06, relaxed"]}], "long-range_barrier_eV": {"r²SCAN": 1.05, "HSE06": 1.05, "DD-PBE0": 1.07, "HISS": 1.1, "HSE06, relaxed": 1.05}, "its_range_across_methods": {"eV": 0.06, "percent_of_their_mean": 5}, "that_barrier_plus_the_lowest_site's_formation_energy_eV": {"r²SCAN": -0.05, "HSE06": 0.16, "DD-PBE0": 0.58, "HISS": 0.57, "HSE06, relaxed": 0.19}, "level_(+1/−1)_between_the_lowest_forms,_with_H⁻_alone_at_−1,_from_the_conduction_edge_eV": {"r²SCAN": 0.96, "HSE06": 0.78, "DD-PBE0": 0.37, "HISS": 0.44, "HSE06, relaxed": 0.75}, "that_level_with_the_lower_of_H⁻_and_a_hydroxyl_beside_two_trapped_electrons_eV": {"r²SCAN": 0.79, "HSE06": 0.6, "DD-PBE0": 0.2, "HISS": 0.33, "HSE06, relaxed": 0.57}, "methods_agree_on_that_one's_sign": true, "diffusivity": {"100 °C": {"log10_of_D_in_cm²/s": {"r²SCAN": -15.2, "HSE06": -15.2, "DD-PBE0": -15.3, "HISS": -15.6, "HSE06, relaxed": -15.2}, "range_in_decades": 0.4, "log10_of_D_at_the_edge": "the same", "proton's_over_deuteron's_in_r²SCAN": 1.3}, "200 °C": {"log10_of_D_in_cm²/s": {"r²SCAN": -12.3, "HSE06": -12.3, "DD-PBE0": -12.4, "HISS": -12.6, "HSE06, relaxed": -12.4}, "range_in_decades": 0.3, "log10_of_D_at_the_edge": "the same", "proton's_over_deuteron's_in_r²SCAN": 1.2}, "300 °C": {"log10_of_D_in_cm²/s": {"r²SCAN": -10.5, "HSE06": -10.5, "DD-PBE0": -10.5, "HISS": -10.7, "HSE06, relaxed": -10.5}, "range_in_decades": 0.3, "log10_of_D_at_the_edge": "the same", "proton's_over_deuteron's_in_r²SCAN": 1.2}, "400 °C": {"log10_of_D_in_cm²/s": {"r²SCAN": -9.2, "HSE06": -9.2, "DD-PBE0": -9.2, "HISS": -9.4, "HSE06, relaxed": -9.2}, "range_in_decades": 0.2, "log10_of_D_at_the_edge": "the same", "proton's_over_deuteron's_in_r²SCAN": 1.2}}, "Arrhenius_fit_of_D": {"activation_energy_eV": {"r²SCAN": 1.0, "HSE06": 1.0, "DD-PBE0": 1.0, "HISS": 1.03, "HSE06, relaxed": 1.01}, "log10_of_D0_in_cm²/s": {"r²SCAN": -1.7, "HSE06": -1.7, "DD-PBE0": -1.7, "HISS": -1.7, "HSE06, relaxed": -1.7}}, "notes": ["The defect was undone at 52 minima of charge +1, and the film gained under 0.05 eV at each."], "run_times": ["rough r²SCAN relaxations of a search, in our DFT code, 46 runs (168 atoms): 33 to 213 s each on 4 vCPUs (AMD EPYC, Intel Xeon).", "rough r²SCAN searches for saddles, from guesses or nudged elastic bands, with their descents, in our DFT code, 120 runs (169 atoms): 698 to 4,095 s each on 4 vCPUs (AMD EPYC, Intel Xeon).", "rough r²SCAN searches for saddles, from guesses or nudged elastic bands, with their descents, in our DFT code, 16 runs (169 atoms): 80 to 974 s each on 8 vCPUs (AMD EPYC, Intel Xeon).", "rough r²SCAN relaxations of a search, in our DFT code, 12 runs (168 atoms): 25 to 89 s each on 8 vCPUs (AMD EPYC, Intel Xeon).", "r²SCAN relaxation and single point, in our DFT code, 5 runs (169 atoms): 15 to 23 s each on one H200.", "single points in HSE06, DD-PBE0, HISS, with the search for lower states, in our DFT code, 14 runs (169 atoms): 40 to 63 s each on one H200.", "HSE06 relaxation and single point, in our DFT code, 5 runs (169 atoms): 23 to 28 s each on one H200.", "the whole cell's rough r²SCAN force constants, by finite differences, in our DFT code, 14 runs (169 atoms): 125 to 185 s each on one H200.", "r²SCAN saddle search and single point, in our DFT code, 9 runs (169 atoms): 14 to 32 s each on one H200.", "HSE06 saddle search and single point, in our DFT code, 9 runs (169 atoms): 27 to 44 s each on one H200.", "the molecule H₂ in each method, in our DFT code (2 atoms): 50 s on one H200.", "r²SCAN saddle search and single point, in our DFT code, 9 runs (169 atoms): 253 to 515 s each on 8 vCPUs (AMD EPYC, Intel Xeon).", "single points in HSE06, DD-PBE0, HISS, with the search for lower states, in our DFT code, 10 runs (169 atoms): 40 to 60 s each on one H100.", "HSE06 saddle search and single point, in our DFT code, 9 runs (169 atoms): 32 to 41 s each on one H100.", "the whole cell's rough r²SCAN force constants, by finite differences, in our DFT code, 9 runs (169 atoms): 132 to 185 s each on one H100.", "r²SCAN relaxation and single point, in our DFT code (169 atoms): 405 s on 8 vCPUs (Intel Xeon).", "HSE06 relaxation and single point, in our DFT code (169 atoms): 24 s on one H100."]}